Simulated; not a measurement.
{"formula": "LaOs2", "space_group": "P6_3/mmc", "property": "relaxed structure and ground state", "method": {"name": "r²SCAN0", "program": "dft", "in_general": "The crystal is relaxed with density functional theory in a plane-wave PAW code, using r²SCAN0, a hybrid of r²SCAN with a quarter of exact exchange, with spin. DFT starts from a learned potential's guess (PET-MAD or PET-OMat) where that lies near the starting structure, and from the starting structure too where the guess goes far. A few collinear magnetic orders are tried wherever a moment survives, and the relaxation keeps the starting symmetry unless such an order lowers it. All this is at 0 K, for perfectly ordered crystals, without zero-point energy, spin–orbit coupling, a Hubbard U or long-range dispersion forces. Here r²SCAN relaxes each crystal first and searches its magnetic orders. r²SCAN0 then relaxes it again on a coarser k-mesh, and its energy is corrected to the usual mesh by the change that r²SCAN shows between the two. In HSE06, where we tested it, that leaves an error of about 2 meV per atom in an insulator, and up to 20 in a metal. Where both functionals give a crystal no moments and a gap of over 0.15 eV, and r²SCAN shows that the coarser mesh displaces its structure, that is corrected in the same way."}, "notes": ["r²SCAN0 began from r²SCAN's result, and ran on a coarser k-mesh. Its energy is corrected to the usual mesh by the change that r²SCAN shows between the two, which in a metal leaves it uncertain by 5 to 20 meV per atom."], "caution": "Some of these results are doubtful; see the notes after them.", "values": {"volume_Å3_per_atom": 18.93, "density_g_per_cm3": 15.19, "formation_energy_eV_per_atom": -0.031, "band_gap_eV": 0.0, "magnetic_order": "none"}, "structure": {"cell": {"a": 5.269, "c": 9.446}, "sites": [["La", "4f", "1/3", "2/3", 0.0652], ["Os", "2a", 0, 0, 0], ["Os", "6h", 0.8311, 0.6622, 0.25]], "relaxed_in": "r²SCAN0", "starting_structure": "a calculated one from the Materials Project", "before_relaxation": {"space_group": "P6_3/mmc", "cell": {"a": 5.346, "c": 9.327}, "sites": [["La", "4f", "1/3", "2/3", 0.0651], ["Os", "2a", 0, 0, 0], ["Os", "6h", 0.8308, 0.6616, 0.25]]}}, "notes_on_the_results": {"notes": ["Relaxed LaOs₂: space group P6_3/mmc, 12 atoms in the primitive cell, 18.93 Å³ per atom, 15.19 g/cm³", "Neighbours: La has 12 Os (3 at 3.10, 6 at 3.16 and 3 at 3.33 Å) and 4 La (3 at 3.28 and 1 at 3.49 Å). Os1 has 6 Os at 2.82 Å and 6 La at 3.10 Å [icosahedron]. Os2 has 6 Os (2 at 2.60, 2 at 2.67 and 2 at 2.82 Å) and 6 La (4 at 3.16 and 2 at 3.33 Å) [icosahedron].", "Formation energy: −0.031 eV per atom, from double hcp La (space group P6_3/mmc) and hcp Os (space group P6_3/mmc).", "Magnetism: no moments. No lower state with moments came from a search in r²SCAN, or from a start with high spins in r²SCAN0.", "A second start, with a U on the open shells, didn't converge in at least one of the states that were compared. So a lower state may have been missed, which can lie 0.2 eV per atom below this one.", "r²SCAN had relaxed the crystal to 19.17 Å³ per atom.", "Band gap (r²SCAN0): none, so it is a metal."]}, "run_times": {"this_calculation": ["r²SCAN single point, 10 runs (12 atoms): from 9 s (75 k-points) to 40 s (196 k-points, spin-polarised, light settings) on 4 vCPUs (Intel Xeon), summing to 4.6 min.", "r²SCAN single point, 4 runs (spin-polarised, light settings): from 16 s (12 atoms, 196 k-points) to 32 s (24 atoms, 96 k-points) on 16 vCPUs, summing to 94 s.", "r²SCAN relaxation, 2 runs (12 atoms): 12 s (245 k-points, 7 steps) and 31 s (486 k-points, 4 steps) on 16 vCPUs.", "r²SCAN0 single point, 2 runs (12 atoms, 75 k-points): 2.4 min and 6.4 min (spin-polarised) on 16 vCPUs.", "r²SCAN0 single point, with its SCF unconverged, 2 runs (12 atoms, 75 k-points, spin-polarised): 2.2 to 3.6 min each on 16 vCPUs (AMD EPYC).", "r²SCAN0 relaxation (12 atoms, 75 k-points, 7 steps): 4.2 min on 16 vCPUs (AMD EPYC).", "Together these used 5.9 vCPU-hours."]}}